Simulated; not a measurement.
{"formula": "Sr2ZnAl2", "space_group": "C2/m", "property": "optical response and colour of a metal", "method": {"name": "r²SCAN", "program": "dft", "known_error": "In our tests on 21 metals, its reflectance near 633 nm missed the measured one by 4 percentage points in the median, but by 19 to 28 in copper, TiN and AuAl₂, and in an earlier test by 38 in VN."}, "notes": ["The spectrum is that of independent particles, without local fields or spin–orbit coupling. The free electrons' damping isn't calculated, but taken as 0.1 eV. The transitions between bands are smeared by 0.1 eV, and their lifetimes, which would smooth peaks and dips, are left out.", "A reflectance is a flat surface's at normal incidence, and the colour is that of its mirror reflection in daylight. They and ε are means over polarisations. The film is free-standing and has that mean ε, and the sunlight is AM1.5G. The sphere is far smaller than the wavelength, and a value for a range is a mean over photon energy. The dip is the lowest clear local minimum from 390 to 750 nm, and its place is only rough.", "The lowest plasmon is taken as the first energy at which ε₁ rises through zero with an ε₂ under 2, or under 5 if that zero is sharp. The strongest peak of energy loss can lie far higher. Over 8 eV ε₁ often grazes zero, so the plasmon can be many eV wide, and another zero could have counted. Its energy hasn't been tested against measurement."], "structure": {"cell": {"a": 11.146, "b": 4.85, "c": 11.537, "beta": 117.79}, "sites": [["Sr", "4i", 0.0892, 0, 0.3873], ["Sr", "4i", 0.3167, 0, 0.8338], ["Zn", "4i", 0.3719, 0, 0.1466], ["Al", "4i", 0.0881, 0, 0.9469], ["Al", "4i", 0.3911, 0, 0.3861]], "relaxed_in": "r²SCAN", "starting_structure": "a calculated one from the Alexandria database"}, "values": {"unscreened_plasma_energy_of_free_electrons_eV": 2.83, "least_unscreened_plasma_energy_over_polarisations_eV": 2.33, "polarisation_of_plasmon_and_onset": "in the direction in which the crystal conducts best", "lowest_plasmon_eV": 11.08, "interband_onset_eV": null, "reflectance_percent": {"450 nm": 53, "550 nm": 50, "633 nm": 54, "650 nm": 55}, "permittivity_at_633_nm": {"ε1": -3.4, "ε2": 16}, "dip_in_reflectance": {"wavelength_nm": 560, "reflectance_percent": 50}, "interband_ε2": {"0.5 eV": 53, "0.75 eV": 31, "1 eV": 27, "1.25 eV": 26, "1.5 eV": 23, "2 eV": 15, "3 eV": 12, "5 eV": 3.8}, "plasmonic_quality_−ε1/ε2_at_633_nm": 0.21, "colour_CIELAB": {"L*": 77, "a*": 1, "b*": -1, "C*": 2}, "sunlight_absorbed_by_an_opaque_piece_percent": 43, "daylight_through_a_10_nm_film_percent": 29, "width_of_hyperbolic_range_eV": 0.0, "absorption_of_a_small_sphere_in_water_um2_per_um3": {"400 to 700 nm": 19, "700 to 1350 nm": 6.4}, "mean_interband_ε2_from_800_to_2500_nm": 30}, "ground_state": {"method": "r²SCAN", "program": "dft", "energy_above_hull_meV_per_atom": 51, "magnetic_order": "none"}, "notes_on_the_results": {"notes": ["The free electrons' plasma energy is 2.83 eV (3.3 along b, 2.7 at 4° from c and 2.3 nearly perpendicular to the bc plane). The plasmon is given for light polarised in the direction in which the crystal conducts best. That polarisation's ε₁ first rises through zero at 2.12 eV, but with an ε₂ of 11 that is too damped to count as a plasmon. The lowest zero that is sharp, or has little loss, is the plasmon at 11.08 eV.", "For light polarised in the direction in which the crystal conducts best, the ε₂ of the transitions between bands is already over 1 at 0.3 eV, the lowest energy that is looked at, so no onset is given. A clear window, in which it stays under 1 just above the plasmon, is looked for only where the plasmon lies under 5 eV.", "At 633 nm, by axis, ε is −4.8 + 19i at 40° from a, −3.5 + 17i at 12° from c and −1.9 + 12i along b. Depending on the polarisation, the reflectance runs from 49 to 59%, a contrast of 10 points.", "The absorption of a small sphere of it in water has no strong, clear peak between 0.5 and 5 eV, but rises to 134 μm² per μm³ by 5 eV. The sphere's plasmon needs ε₁ near −3.5 and a small ε₂.", "From 0.43 eV to 1.48 eV, ε₁ is negative for one polarisation and positive for another, and that is the widest of several such stretches. But to count as hyperbolic it has to be larger in size than ε₂ in both, and no such range is 0.05 eV wide. Within that stretch it comes nearest at 0.80 eV, where ε is −24 + 39i at 17° from c and 17 + 27i at 11° from a."]}, "run_times": {"this_property": ["r²SCAN single point with independent-particle optics (10 atoms, 240 k-points, 120-point k-mesh for the optics, 135 bands, k·p interpolation between the k-points): 38 s on 16 vCPUs (AMD EPYC)."]}}